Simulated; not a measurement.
{"step": "CHCHCHCHCHCHO* → CHCHCCHCHCHO* + H*", "face": "Rh(100)", "about": "Part of a network of reactions for the thermal atomic layer deposition of Rh on itself. The slab was cut from the crystal at rev-vdW-DF2's lattice (a = 3.811 Å), and is 7.6 Å thick, with its lowest 60% of atoms held. In rev-vdW-DF2 its surface energy is 14% above that of the lowest face that was tried, (111). In rev-vdW-DF2's tests of this slab with Cl, CO and an adatom, a finer k-mesh than the energies' moved an energy of adsorption by up to 0.01 eV (0.6%), a wider cell (where the site was the same) by 0.007 eV (0.4%), and more held layers by 0.02 eV (1.1%), where the percentages are of those energies' mean size.", "method": "Plane-wave PAW DFT in our DFT code. rev-vdW-DF2 made the structures and vibrations, from starts that learned potentials proposed, and r²SCAN+rVV10, optB88-vdW and RPBE are single points on those structures. optB88-vdW is close kin to rev-vdW-DF2, so their agreement shows little, and RPBE has no dispersion, so it binds large fragments too weakly. A star marks what is adsorbed. Each fragment is alone in its cell on a clean face, where a film that grows is crowded and rough. Energies are electronic, with no zero-point energy unless they say so. The slab is Rh80, with its lowest 48 atoms held, in a cell of 1.16 nm² by 25 Å, with a dipole correction. Its k-mesh is 2×2 shifted for structures and 3×3 for energies, which are extrapolated from a Gaussian smearing of 0.2 eV. Each energy had a search for lower electronic states. rev-vdW-DF2's also tested for a magnet, and the other methods have spin only where it found one. Wavenumbers are with the slab held still, so by the reduced mass the stretch of a bond to one of its atoms is too low, by up to about half where that atom is much the lighter. Reactants and products are each at their lowest found, and apart, from runs that aren't among those timed here. Atoms count as bonded within 1.22 times the sum of their covalent radii plus 0.1 Å, and hollows of different stacking aren't told apart.", "search": "The learned potential PET-MAD began 18 scans and 40 guesses with the bonds half made, and refined the lowest, which it also tried at 24 other places. Another learned potential climbed from 32 copies of the lowest tops. DFT tried 3 of the lowest paths, and a lower one may exist. Moves between sites and conformers are taken to be faster than the step. One calculator jumped between all these structures, which is the likely cause of any warning on its trajectory's energy.", "known_errors": ["Against 15 barriers of small molecules on Ru, Rh, Ir and NiAl, derived from measurements (three are those of functionals that match molecular beams, one of them RPBE), the mean absolute error was 0.41 eV (46% of the mean size) in rev-vdW-DF2, 0.50 (55%) in r²SCAN+rVV10, 0.35 (39%) in optB88-vdW and 0.16 (18%) in RPBE. On average rev-vdW-DF2 put the 7 from the gas 0.56 eV (77%) too low, the 5 splittings on the surface 0.29 eV (31%) too low and the 3 recombinations 0.28 eV (22%) too high. In rev-vdW-DF2, 29 differences between them of over 0.2 eV (0.87 on average) were 58% off, and 86% had the right sign. So rev-vdW-DF2 missed our pass mark (0.2 eV and 25%, with differences under 50% off and 85% right in sign). RPBE met it. Trends between faces are barely tested. No measured case had a halogen, a precursor or a large ligand, or was on Mo or a silicide.", "A random 162 steps were searched again on PET-MAD alone, about three times as hard and from another seed. In rev-vdW-DF2 its top was over 0.1 eV lower (about 14% of a typical barrier) in 24, and that much higher in 11. Only 10 of the lower ones were converged saddles that lead to the products, and those were at most 0.5 eV lower.", "As a test of the program alone, VASP made r²SCAN+rVV10 single points on the same structures for 1099 steps of smaller fragments without spin. Its barriers differed from our DFT code's by a mean 0.004 eV (0.6% of their mean size), and by at most 0.03."], "outcome": "The top is a saddle that was converged on DFT's forces, with a negative curvature along its mode. DFT relaxations from its two sides gave the structures before and after it. Those could stop at 0.05 eV/Å, so either may be a shelf and no true minimum.", "top_above_the_reactants_eV": {"rev-vdW-DF2": 0.49, "r²SCAN+rVV10": 0.43, "optB88-vdW": 0.6, "RPBE": 0.72, "range": "0.29 eV, 52% of their mean size (0.17 eV without RPBE)"}, "reaction_energy_eV": {"rev-vdW-DF2": -0.17, "r²SCAN+rVV10": -0.35, "optB88-vdW": -0.03, "RPBE": 0.11, "range": "0.46 eV, 279% of their mean size (0.32 eV without RPBE)", "signs": "differ, but only by RPBE's"}, "rates": {"about": "By transition-state theory, at kT/h over the highest in free energy of the top and the two sides, with no tunnelling, diffusion or count of equivalent paths. Where two fragments meet, a constant is per site, and is to be multiplied by both coverages. The adsorbate's atoms vibrate harmonically on a rigid slab, with imaginary modes and those under 50 cm⁻¹ raised to that, which understates the entropy of what is loosely bound.", "°C": [200, 300, 400], "forward": {"rev-vdW-DF2_zero_point_change_to_the_top_eV": -0.17, "rev-vdW-DF2_prefactor_over_the_top_at_300_°C_per_s": "4.2e+12", "log10_rate_constant_per_s": {"rev-vdW-DF2": [9.1, 9.8, 10.3], "r²SCAN+rVV10": [9.8, 10.3, 10.7], "optB88-vdW": [8.0, 8.9, 9.5], "RPBE": [6.7, 7.8, 8.6], "range": [3.1, 2.5, 2.1], "range_without_RPBE": [1.8, 1.4, 1.2]}}, "backward": {"rev-vdW-DF2_zero_point_change_to_the_top_eV": 0.02, "rev-vdW-DF2_prefactor_over_the_top_at_300_°C_per_s": "5.3e+12", "log10_rate_constant_per_s": {"rev-vdW-DF2": [5.4, 6.7, 7.6], "r²SCAN+rVV10": [4.1, 5.6, 6.7], "optB88-vdW": [5.8, 7.0, 7.9], "RPBE": [6.0, 7.2, 8.1], "range": [1.9, 1.6, 1.4], "range_without_RPBE": [1.7, 1.4, 1.2]}}}, "in_rev-vdW-DF2": {"apart": {"CHCHCHCHCHCHO*": "C to 2 Rh; C to 1 Rh (×5); O to 1 Rh", "CHCHCCHCHCHO*": "C to 2 Rh (×4); C to 1 Rh (×2); H to 1 Rh; O to 2 Rh", "H*": "H to 2 Rh"}, "along_the_path": {"before": {"eV_against_the_top_on_the_structures_mesh": -0.28, "parting_C5–H6_Å": 1.14, "bonded": "C to 2 Rh (×3); H to 1 Rh; C to 1 Rh (×3); O to 2 Rh"}, "top": {"eV_against_the_top_on_the_structures_mesh": 0.0, "parting_C5–H6_Å": 1.58, "bonded": "C to 2 Rh (×3); H to 1 Rh; C to 1 Rh (×3); O to 2 Rh"}, "after": {"eV_against_the_top_on_the_structures_mesh": -0.53, "parting_C5–H6_Å": 2.81, "bonded": "C to 2 Rh (×2); C to 1 Rh (×4); H to 2 Rh; O to 2 Rh"}}, "at_the_top": {"bonds_to_the_slab_Å": {"C1–Rh(s)": [2.01, 2.1], "C3–Rh(s)": [2.49, 2.54], "C5–Rh(s)": [2.08, 2.09], "H6–Rh(s)": [1.62], "C7–Rh(s)": [2.38], "C9–Rh(s)": [2.11], "C11–Rh(s)": [2.11], "O13–Rh(s)": [2.1, 2.23]}, "own_bonds_Å": {"C1–C3": 1.43, "C3–C5": 1.46, "C5–C7": 1.45, "C7–C9": 1.45, "C9–C11": 1.48, "C11–O13": 1.39}, "bader_charge_e": -0.86, "bader_charges_e": {"C1": -0.23, "C3": -0.06, "C5": -0.18, "C7": -0.07, "C9": -0.09, "C11": 0.43, "O13": -0.95}, "work_function_eV": {"clean": 5.37, "with_it": 4.69}, "d_band_centre_of_the_bonded_atoms_when_clean_eV": -1.69, "largest_move_of_a_slab_atom_Å": 0.18, "wavenumbers_cm-1": "774i 136 174 236 242 314 327 353 386 409 429 479 488 519 568 581 652 725 729 815 850 890 933 997 1002 1074 1136 1194 1214 1233 1342 1349 1387 1853 2876 2961 2971 2986 3010", "structure_Å": "C1 0.00 0.00 1.61; H2 0.04 -0.84 2.31; C3 0.60 1.23 2.00; H4 1.35 1.19 2.82; C5 0.14 2.56 1.61; H6 -1.42 2.78 1.75; C7 0.96 3.67 2.07; H8 1.81 3.35 2.68; C9 0.83 5.11 2.00; H10 1.63 5.64 2.55; C11 -0.38 5.93 1.80; H12 -1.24 5.78 2.49; O13 -0.10 7.29 1.63; Rh(s) 1.44 -0.21 0.09; Rh(s) -1.29 -0.17 0.08; Rh(s) 1.54 2.50 0.08; Rh(s) -1.35 2.54 0.15; Rh(s) 1.47 5.17 -0.01; Rh(s) -1.26 5.22 0.02; Rh(s) 1.41 7.84 0.09; Rh(s) -1.34 7.89 0.05"}}, "run_times": ["a search for a fragment's poses with the learned potential PET-MAD (93 atoms): 685 s on 16 vCPUs (AMD EPYC).", "a search for a step's saddles with the learned potential PET-MAD (93 atoms): 1,053 s on 16 vCPUs (AMD EPYC).", "rev-vdW-DF2 search for a saddle and its ends in our DFT code, with the learned potential PET-MAD choosing the steps (93 atoms): 1,345 s on 16 vCPUs (AMD EPYC).", "rev-vdW-DF2 relaxation of a slab in our DFT code (80 atoms): 67 s on 16 vCPUs (Intel Xeon).", "rev-vdW-DF2 single point on a slab in our DFT code, with a search for lower electronic states, 3 runs (80 to 93 atoms): 36 to 509 s each on 16 vCPUs (AMD EPYC).", "r²SCAN+rVV10 single point on a slab in our DFT code, with a search for lower electronic states, 2 runs (80 to 93 atoms): 157 to 285 s each on 16 vCPUs (AMD EPYC).", "optB88-vdW single point on a slab in our DFT code, with a search for lower electronic states, 2 runs (80 to 93 atoms): 111 to 129 s each on 16 vCPUs (Intel Xeon).", "RPBE single point on a slab in our DFT code, with a search for lower electronic states, 2 runs (80 to 93 atoms): 57 to 153 s each on 16 vCPUs (AMD EPYC, Intel Xeon).", "searches for saddles and their ends with a learned potential, and not DFT (93 atoms): 16 s on one shared H100.", "rev-vdW-DF2 force constants of an adsorbate by finite differences in our DFT code, 3 runs (93 atoms): 635 to 778 s each on 16 vCPUs (AMD EPYC, Intel Xeon)."]}